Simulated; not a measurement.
{"formula": "GaP", "space_group": "P6_3mc", "property": "phonon-limited carrier mobility", "of": {"carriers": "electrons"}, "method": {"name": "Iterated Boltzmann equation with all phonons and electron–phonon matrix elements in PBEsol at the structure given, dipoles and quadrupoles included, on bands that our own script fitted to HSE06's, without spin–orbit coupling", "program": "ABINIT 10.8.3, and our DFT code for HSE06's bands", "known_error": "It leaves out defects, dopants, polarons and two-phonon scattering, and our tests, in which ten mobilities came out 0.7 to 3.2 times those measured, had no run so far from convergence."}, "notes": ["The conductivity mass is the harmonic mean over three axes.", "Values without an axis are means over directions.", "The remaining notes are on the crystal's structure and ground state.", "The gap in r²SCAN is typically 20 to 30% too narrow, by our tests."], "caution": "Some of these results are doubtful; see the notes after them.", "structure": {"cell": {"a": 3.843, "c": 6.334}, "sites": [["Ga", "2b", "1/3", "2/3", 0], ["P", "2b", "1/3", "2/3", 0.3739]], "relaxed_in": "r²SCAN", "starting_structure": "a calculated one from the Open Quantum Materials Database"}, "values": {"drift_mobility_300K_cm2_per_V_s": 260, "drift_mobility_by_axis_300K_cm2_per_V_s": {"a": 320, "c": 150}, "weighted_mobility_300K_cm2_per_V_s": 220, "diffusion_coefficient_300K_cm2_per_s": 6.7, "momentum_relaxation_time_300K_fs": 46, "acoustic_branches_share_of_resistance_to_nearest_5_percent": null, "conductivity_mass_300K_in_electron_masses": 0.3, "conductivity_mass_by_axis_300K_in_electron_masses": {"a": 0.27, "c": 0.42}, "density_of_states_mass_of_all_valleys_300K_in_electron_masses": 0.88, "effective_density_of_states_300K_1e19_per_cm3": 2.1, "modelled_seebeck_coefficient_at_1e18_per_cm3_300K_microvolt_per_K": -500, "modelled_highest_power_factor_300K_microwatt_per_cm_K2": 72, "electronic_permittivity": 9.4, "static_permittivity": 11.4, "highest_phonon_energy_meV": 48}, "ground_state": {"method": "r²SCAN", "program": "our DFT code", "energy_above_hull_meV_per_atom": 10, "magnetic_order": "none"}, "notes_on_the_results": {"notes": ["The mobility isn't shown to be converged with the carriers' mesh of wavevectors.", "Its two meshes differ by a factor of 1.5 or more, so the mobility and what follows from it may be far off.", "Of the electrons, 17% lie in one valley at Γ, 59% in twelve valleys near k = (0.44, 0, 0.36) in the cell's reciprocal vectors (44 meV further from the gap) and 24% in three valleys at M (47 meV further from the gap). HSE06 can misplace one valley against another by 0.1 eV, which could change the mobility severalfold. The valleys' places and number are PBEsol's.", "The acoustic phonons (the three lowest branches) cause about 30% of the resistance, as found by a run with them alone.", "The permittivities are PBEsol's, with its gap widened by 0.90 eV, as much as HSE06 widens it between PBEsol's edges. 1/ε∞ − 1/ε₀, together with the polar phonons' energy, sets how strongly those of long wavelength scatter. At shorter wavelengths the scattering keeps more of PBEsol's own screening.", "The Seebeck coefficient and the power factor are from a model with these carriers alone, in which the conductivity is a power of the energy, fitted to the Boltzmann equation's solution. The power factor is the highest within the doping that the model covers, at about 6 × 10¹⁹ per cm³. The power factor is still rising there, but the model covers no higher doping. The model leaves out scattering by dopants, screening by their carriers, and phonon drag. In our tests on 19 samples of seven crystals, within the doping that it covers, it gave 0.3 to 1.4 times the measured Seebeck coefficients, and typically 0.8 times. It gave 1.2 to 6 times four measured power factors. With a third as many wavevectors the power factor is 21% lower.", "With PBEsol's own bands (conductivity mass 0.15 mₑ) and electronic permittivity (11.1), the mobility would be about 7.3 times as high. On PBEsol's own bands the main kind of valley holds only 21% of the electrons, so the result rests on HSE06's offsets between the valleys. With a third as many wavevectors for the carriers, the mobility is 45% lower, so the value isn't converged. That is for the mean. The coarser mesh gives 100 in the basal plane and 230 along c, so the mobility isn't converged in any direction. That coarser mesh, or one like it, gave the acoustic phonons' share and the values on PBEsol's own bands, which may be far off, so the share isn't among the values.", "The power factor's model takes all the valleys as one band. Where some lie a little further from the gap, as here, that can leave it too low, by as much as half.", "The remaining notes are on the crystal's structure and ground state.", "The crystal lies 10 meV per atom above another structure of this formula, a measured one (COD 9008846) in space group F-43m."]}, "run_times": {"this_property": ["ABINIT, PBEsol search for band valleys with its ground state (4 atoms): 2.5 min on 32 vCPUs (AMD EPYC).", "ABINIT, PBEsol DFPT electron–phonon coupling with its ground state and iterative Boltzmann mobilities (4 atoms, 48-point q-mesh, k-meshes up to 56×56×24 near the band edge): 41 min on 60 vCPUs (AMD EPYC)."]}}